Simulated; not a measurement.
{"formula": "C5H16CrN2O4", "space_group": "P-1", "property": "band gap", "method": {"name": "HSE06, without phonons or spin–orbit coupling, but for the values that name the coupling", "program": "dft", "known_error": "In our tests on crystals of molecules or rare-gas atoms, HSE06's gap was 2 to 4.6 eV narrower than our G₀W₀'s and 3.8 narrower than one measured band gap, though 0.3 above one edge of absorption."}, "notes": ["HSE06's band edges were sought on its k-mesh, at points where the ground state's bands lie at or near their edges, and where its own levels pointed to a narrower gap. So a place that symmetry doesn't fix is usually taken from those bands, and is only rough.", "Coordinates of k are in the reciprocal axes of the conventional cell."], "structure": {"cell": {"a": 5.617, "b": 9.031, "c": 9.488, "alpha": 110.02, "beta": 103.26, "gamma": 92.88}, "sites": [["N", "2i", 0.0421, 0.0476, 0.3391], ["N", "2i", 0.1214, 0.4944, 0.8384], ["H", "2i", 0.0093, 0.8519, 1.0027], ["H", "2i", 0.059, 0.0526, 0.661], ["H", "2i", 0.0663, 0.5211, 0.1687], ["H", "2i", 0.1271, 0.1169, 0.4548], ["H", "2i", 0.1174, 0.4026, 0.4888], ["H", "2i", 0.1594, 0.3878, 0.7641], ["H", "2i", 0.1777, 0.0061, 0.2825], ["H", "2i", 0.2172, 0.5116, 0.9519], ["H", "2i", 0.234, 0.3101, 0.0945], ["H", "2i", 0.2398, 0.9501, 0.8475], ["H", "2i", 0.25, 0.822, 0.6614], ["H", "2i", 0.2602, 0.1318, 0.1295], ["H", "2i", 0.2637, 0.49, 0.3833], ["H", "2i", 0.2949, 0.5925, 0.7103], ["H", "2i", 0.3412, 0.7135, 0.9079], ["H", "2i", 0.3568, 0.3168, 0.4125], ["Cr", "2i", 0.4541, 0.7691, 0.2755], ["C", "2i", 0.0055, 0.2736, 0.2397], ["C", "2i", 0.1295, 0.2119, 0.1067], ["C", "2i", 0.1277, 0.8648, 0.7366], ["C", "2i", 0.2039, 0.6347, 0.8038], ["C", "2i", 0.1966, 0.3772, 0.3896], ["O", "2i", 0.2384, 0.2117, 0.6576], ["O", "2i", 0.3256, 0.7996, 0.4162], ["O", "2i", 0.3569, 0.585, 0.1482], ["O", "2i", 0.3823, 0.8973, 0.1918]], "relaxed_in": "r²SCAN+rVV10", "starting_structure": "a measured one from the Crystallography Open Database"}, "values": {"band_gap_eV": 4.68, "gap_type": "indirect", "valence_top_at": "near k = (−0.06, 0.07, 0.22)", "conduction_bottom_at": "zone-boundary point k = (0.5, −0.5, 0)", "least_direct_gap_eV": 4.73, "least_direct_gap_at": "near k = (−0.07, 0.07, 0.14)", "band_gap_with_spin_orbit_eV": 4.68}, "ground_state": {"method": "r²SCAN+rVV10", "program": "dft", "energy_above_hull_meV_per_atom": 122, "band_gap_eV": 3.49, "magnetic_order": "none"}, "notes_on_the_results": {"notes": ["Spin–orbit coupling doesn't change the gap in r²SCAN on this structure, and so is taken not to change HSE06's.", "The remaining notes are on the crystal's structure and ground state.", "Its volume ends 5% smaller than in the measured structure from which it began. The calculation leaves out thermal and zero-point expansion."]}, "run_times": {"this_property": ["HSE06 single point with band energies (56 atoms, 12 k-points, bands at 6 k-points): 61 s on 16 vCPUs (Intel Xeon).", "r²SCAN single point, 2 runs (56 atoms): 13 s (36 k-points) and 33 s (96 k-points) on 16 vCPUs (Intel Xeon).", "r²SCAN single point with band energies, 3 runs (56 atoms, 36 k-points): from 15 s (bands at 46 k-points) to 36 s (bands at 68 k-points) on 16 vCPUs (Intel Xeon), summing to 70 s.", "r²SCAN+SOC single point with band energies (56 atoms, 36 k-points, with a search for the band edges over many further k-points): 41 s on 16 vCPUs (Intel Xeon).", "Together these used 58 vCPU-minutes.", "Of these, the runs added for a study of the band edges with spin–orbit coupling (methods run: r²SCAN, r²SCAN+SOC) used 42 vCPU-minutes.", "A calculation may also rest on runs that weren't added for it."]}}